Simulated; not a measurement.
{"what": "The passage of one Li atom through monolayer GaSe with one Se vacancy in the upper face.", "series": ["Metals through monolayer GaSe with one Se vacancy in the upper face (the metal changes)", "Li through openings in monolayer GaSe (the opening changes)", "Li through sheets with one chalcogen vacancy in the upper face (the sheet changes)"], "method": "Plane-wave PAW DFT in our DFT code, with a smooth cutoff about 450 eV, Gaussian smearing of 0.01 eV, a dipole correction and a search for lower electronic states at each minimum and top. Structures, and every value that names no other method, are from r²SCAN+rVV10 on Γ alone, at its own lattice constant. The values of HSE06+rVV10, rev-vdW-DF2, RPBE are single points at those structures, and not their own minima or saddles. HSE06's rVV10 has our DFT code's own fitted damping. RPBE has no dispersion. Each value under energies includes the change that r²SCAN+rVV10 gave on a Γ-centred 3×3 k-mesh. The periodic cell is neutral, with one guest, and the sheet free-standing, with no substrate, metal film or field. Energies are static, with no zero-point or thermal terms, and with collinear spin and no spin–orbit coupling.", "search": "The learned potential PET-MAD-S 1.6 proposed the structures: it dropped the atom on up to ten spots of each face (or of one, where they're alike) and put it at 16 random places in the sheet, all within 2.8 Å of the defect's middle, and relaxed 5 ways through, of which 3 had their minima relaxed in DFT. The minima and tops given here were then relaxed in r²SCAN+rVV10, with every atom free and the cell fixed, the tops by a climbing elastic band. The atom was also dropped into the widest channel in r²SCAN+rVV10 itself. The path is the lowest over all those hops, which may be joined through copies by symmetry. Hops that looked far lower than the highest weren't climbed. No path was tried on which the atom stays behind in place of one of the sheet's, so a lower route may exist. The landings and the path were chosen on the coarser k-mesh. In choosing the deepest minimum, one more within 0.15 eV of the lowest was also compared on the finer one.", "lab_check": "The barriers are unchecked, as we found no measured one for a metal's passage through a known opening. Against related measurements, mostly on supported sheets or bulk crystals, r²SCAN+rVV10 missed two of our marks. Taking a top under the free atom's energy plus 0.3 eV as passable, it gave 4 of 5 reported outcomes (3 of them inferred with DFT's help), but not the only one that was blocked, Au at bilayer silica. For K on graphene it gave a binding 46% (0.46 eV) stronger, and a height just over 7% lower, than those on graphite, against marks of 25% and 7%. It met our marks on 6 bond lengths in graphene's holes (1.2% off on average; 4 are EXAFS fits of N-doped carbon powders) and on adatoms' sites and magnetism (5 of 6 right, but not Co's site).", "known_errors": "The search can miss a lower path or minimum. A second one, with other random starts and twice the effort, moved 5 of 58 random cases' barriers by over 0.1 eV: one down by 0.4 eV (53%), and four up by 8 to 14%. Another learned potential led DFT to a barrier over 0.1 eV lower in 2 of 27 (by 4 to 5%), and to such a deeper minimum in 1 of 28 (by 7% of its binding). Cells about twice as large moved 10 barriers by 0.05 eV on average (1.5% of their mean, but 45% of the smallest), and their binding energies by up to 7%, though the cases that depend most on the k-mesh weren't among them. In 4 cases VASP, on the same structures, differed by up to 0.02 eV in the barrier (at most 8%) and up to 0.13 eV in the binding energy (29% of that one).", "definitions": "A minimum counts if the guest has pulled none of the sheet's atoms from its place and lies within 3.6 Å of the defect's axis, or else only where no other was found. A landing is the lowest such one that an atom dropped from that side relaxed into, which can lie within the sheet, or at which the proposed paths stopped at over 2.9 Å from the middle on that side, if the way from there has the same top. A barrier is the path's top over that landing, so it leaves out the energy to get away again afterwards. The binding energy is the free atom's and the empty sheet's, less that of the deepest minimum that counts, which needn't lie on the path. A height is over the sheet's middle plane, as that lies about the atom. The solid metal is bcc Li. An atom is out of its place if it has lost over half of its bonds or, except at a landing, if the guest has taken its site. Such exchanges weren't searched for, and can lie much deeper.", "empty_sheet": {"cell": "Ga32Se31", "unstrained_lattice_constant_A": 3.751, "faces_are_alike": false, "widest_straight_channel_radius_to_the_nuclei_A": 2.03, "cell_moment_muB": {"r²SCAN+rVV10": 0.0, "HSE06+rVV10": 0.0, "rev-vdW-DF2": 0.0, "RPBE": 0.0}, "highest_filled_and_lowest_empty_level_from_the_upper_vacuum_eV": {"r²SCAN+rVV10": [-5.81, -3.96], "HSE06+rVV10": [-6.02, -3.8]}, "about": "This is the lowest form that was found from starts near the plain cut. One whose atoms have hopped to other sites could be lower.", "largest_move_as_the_opening_relaxed_A": 0.32}, "free_atom_moment_muB": {"r²SCAN+rVV10": 1.0, "HSE06+rVV10": 1.0, "rev-vdW-DF2": 1.0, "RPBE": 1.0}, "energies": {"barrier_from_above_eV": {"r²SCAN+rVV10": 1.08, "HSE06+rVV10": 1.07, "rev-vdW-DF2": 0.93, "RPBE": 0.93}, "barrier_from_below_eV": {"r²SCAN+rVV10": 1.17, "HSE06+rVV10": 1.16, "rev-vdW-DF2": 1.09, "RPBE": 1.07}, "binding_energy_eV": {"r²SCAN+rVV10": 2.21, "HSE06+rVV10": 2.14, "rev-vdW-DF2": 2.09, "RPBE": 1.82}, "top_over_the_free_atom_eV": {"r²SCAN+rVV10": -1.04, "HSE06+rVV10": -0.99, "rev-vdW-DF2": -0.99, "RPBE": -0.75}, "deepest_minimum_over_the_solid_metal_eV": {"r²SCAN+rVV10": -0.59}, "top_over_the_solid_metal_eV": {"r²SCAN+rVV10": 0.58}, "deepest_minimum_over_an_adatom_on_the_perfect_sheet_eV": {"r²SCAN+rVV10": -1.22, "HSE06+rVV10": -1.22, "rev-vdW-DF2": -0.87, "RPBE": -0.94}, "top_over_an_adatom_on_the_perfect_sheet_eV": {"r²SCAN+rVV10": -0.05, "HSE06+rVV10": -0.07, "rev-vdW-DF2": 0.22, "RPBE": 0.14}}, "agreement": {"barrier_from_above": "The 4 functionals span 0.15 eV (14% of r²SCAN+rVV10's value), and agree on the sign.", "binding_energy": "The 4 functionals span 0.39 eV (18% of r²SCAN+rVV10's value), and agree on the sign.", "top_over_the_free_atom": "The 4 functionals span 0.29 eV (28% of r²SCAN+rVV10's value), and agree on the sign."}, "rates": {"about": "log₁₀ of the passages a second of an atom at the upper landing, by Arrhenius's law with an assumed, and not calculated, attempt frequency of 10¹³ per second. It leaves out getting away on the far side, and the atom's leaving by easier ways.", "at_100_C": {"r²SCAN+rVV10": -1.6, "HSE06+rVV10": -1.5, "rev-vdW-DF2": 0.4, "RPBE": 0.4, "spread_in_decades": 2.0}, "at_400_C": {"r²SCAN+rVV10": 4.9, "HSE06+rVV10": 5.0, "rev-vdW-DF2": 6.0, "RPBE": 6.0, "spread_in_decades": 1.1}}, "landing_from_above": {"height_A": 3.51, "nearest_neighbours_A": {"Se": [2.46, 2.54]}, "guest_hirshfeld_moment_muB": 0.02, "guest_bader_charge_e": 0.91, "largest_move_of_a_sheet_atom_A": 0.57, "cell_moment_muB": {"r²SCAN+rVV10": 1.0, "HSE06+rVV10": 1.0, "rev-vdW-DF2": 1.0, "RPBE": 1.0}, "highest_filled_and_lowest_empty_level_from_the_upper_vacuum_eV": {"r²SCAN+rVV10": [-4.56, -3.99], "HSE06+rVV10": [-4.73, -3.91]}}, "landing_from_below": {"height_A": -3.75, "nearest_neighbours_A": {"Se": [2.53, 2.55, 2.58]}, "guest_hirshfeld_moment_muB": 0.0, "guest_bader_charge_e": 0.91, "largest_move_of_a_sheet_atom_A": 0.49, "cell_moment_muB": {"r²SCAN+rVV10": 1.0, "HSE06+rVV10": 1.0, "rev-vdW-DF2": 1.0, "RPBE": 1.0}, "highest_filled_and_lowest_empty_level_from_the_upper_vacuum_eV": {"r²SCAN+rVV10": [-4.93, -4.38], "HSE06+rVV10": [-5.07, -4.28]}}, "top_of_the_path": {"height_A": -1.71, "nearest_neighbours_A": {"Se": [2.32, 2.35, 2.35], "Ga": [2.42, 2.42, 2.49]}, "guest_hirshfeld_moment_muB": 0.01, "guest_bader_charge_e": 0.85, "largest_move_of_a_sheet_atom_A": 0.49, "cell_moment_muB": {"r²SCAN+rVV10": 1.0, "HSE06+rVV10": 1.0, "rev-vdW-DF2": 1.0, "RPBE": 1.0}, "highest_filled_and_lowest_empty_level_from_the_upper_vacuum_eV": {"r²SCAN+rVV10": [-4.97, -4.44], "HSE06+rVV10": [-5.11, -4.34]}, "energy_of_bending_the_sheet_alone_eV": 1.08}, "lower_minimum_away_from_the_opening": {"under_the_deepest_that_counts_eV": 0.07, "height_A": 3.66, "from_the_axis_A": 4.18, "nearest_neighbours_A": {"Se": [2.52, 2.52, 2.61]}}, "path": {"about": "From above to below, in r²SCAN+rVV10, without the finer mesh. Energies count from the landing from above, and the images' include the smearing's entropy.", "steps": [{"minimum_eV": 0.0, "height_A": 3.51, "nearest_neighbours_A": {"Se": [2.46, 2.54]}}, {"hop": "climbed", "top_eV": 0.81, "images_height_A": [3.51, 3.31, 2.86, 2.2, 1.5, 0.78, 0.24, 0.17], "images_eV": [0.0, 0.05, 0.23, 0.61, 0.81, 0.65, 0.33, 0.19], "images_cell_moment_muB": [1.0, 1.0, 1.0, 1.0, 1.0, 1.0, 1.0, 1.0]}, {"minimum_eV": 0.19, "height_A": 0.17, "nearest_neighbours_A": {"Se": [2.38, 2.52], "Ga": [2.54]}}, {"hop": "climbed", "top_eV": 1.06, "images_height_A": [0.17, 0.17, 0.1, 0.05, 0.0, -0.82, -1.71, -2.79, -3.75], "images_eV": [0.19, 0.36, 0.63, 0.68, 0.59, 0.84, 1.06, 0.43, -0.1], "images_cell_moment_muB": [1.0, 1.0, 1.0, 1.0, 1.0, 1.0, 1.0, 1.0, 1.0], "its_dips_relaxed": [{"minimum_eV": 0.19, "height_A": 0.17, "nearest_neighbours_A": {"Se": [2.38, 2.52], "Ga": [2.54]}}]}, {"minimum_eV": -0.1, "height_A": -3.75, "nearest_neighbours_A": {"Se": [2.53, 2.55, 2.58]}}], "crosses_this_far_from_the_axis_A": 2.4}, "structures": {"about": "Cartesian positions in Å, from r²SCAN+rVV10, of the guest and of 24 of the sheet's atoms about its way.", "cell": [[15.003, 0.0, 0.0], [-7.501, 12.993, 0.0], [0.0, 0.0, 19.0]], "empty": ["Ga -1.61 0.93 1.16", "Ga -1.81 1.04 -1.29", "Se 0.00 0.00 -2.59", "Se -1.82 3.13 2.33", "Se -1.87 3.25 -2.37", "Ga 0.00 -1.85 1.16", "Ga 0.00 -2.09 -1.29", "Se 1.80 -3.14 2.33", "Se 1.88 -3.25 -2.37", "Ga 1.61 0.93 1.16", "Ga 1.81 1.04 -1.29", "Se 3.62 0.01 2.33", "Se 3.75 -0.01 -2.37", "Ga 0.00 4.33 1.22", "Se 1.82 3.13 2.33", "Se 1.87 3.25 -2.37", "Ga -5.58 1.08 1.24", "Se -3.62 0.01 2.33", "Se -3.75 -0.01 -2.37", "Ga -1.85 -5.37 1.24", "Ga -3.75 -2.16 1.22", "Ga -3.76 -2.17 -1.21", "Se -1.80 -3.14 2.33", "Se -1.88 -3.25 -2.37"], "landing_from_above": ["Li -1.73 -1.01 3.46", "Ga -1.71 0.80 1.14", "Ga -1.82 1.05 -1.31", "Se 0.02 0.06 -2.60", "Se -1.83 3.05 2.30", "Se -1.90 3.26 -2.38", "Ga 0.16 -1.30 1.15", "Ga 0.02 -1.99 -1.20", "Se 1.77 -3.05 2.33", "Se 1.86 -3.21 -2.31", "Ga 1.85 0.82 1.09", "Ga 1.89 1.08 -1.36", "Se 3.78 0.00 2.38", "Se 3.81 -0.03 -2.43", "Ga 0.00 4.23 1.19", "Se 1.83 3.03 2.29", "Se 1.90 3.29 -2.43", "Ga -5.68 1.12 1.21", "Se -3.77 -0.03 2.33", "Se -3.76 -0.02 -2.39", "Ga -1.89 -5.44 1.28", "Ga -3.81 -2.24 1.21", "Ga -3.79 -2.17 -1.21", "Se -1.82 -3.16 2.26", "Se -1.85 -3.21 -2.28"], "landing_from_below": ["Li -1.89 -1.14 -3.72", "Ga -1.73 0.75 1.23", "Ga -1.84 1.10 -1.21", "Se 0.00 0.07 -2.55", "Se -1.83 3.05 2.30", "Se -1.90 3.26 -2.41", "Ga 0.01 -1.37 1.26", "Ga 0.05 -2.01 -1.11", "Se 1.78 -3.07 2.32", "Se 1.85 -3.20 -2.32", "Ga 1.76 0.77 1.16", "Ga 1.95 1.10 -1.29", "Se 3.78 -0.01 2.36", "Se 3.80 -0.03 -2.45", "Ga 0.00 4.22 1.18", "Se 1.84 3.05 2.27", "Se 1.89 3.28 -2.45", "Ga -5.61 1.08 1.22", "Se -3.78 -0.01 2.40", "Se -3.77 -0.03 -2.35", "Ga -1.86 -5.32 1.28", "Ga -3.78 -2.20 1.31", "Ga -3.82 -2.18 -1.11", "Se -1.79 -3.10 2.33", "Se -1.86 -3.20 -2.23"], "top_of_the_path": ["Li -1.85 -1.03 -1.74", "Ga -1.75 0.78 1.13", "Ga -1.87 1.34 -1.30", "Se 0.04 0.11 -2.57", "Se -1.83 3.04 2.29", "Se -1.90 3.40 -2.52", "Ga 0.04 -1.37 1.22", "Ga 0.24 -2.10 -1.14", "Se 1.80 -3.10 2.34", "Se 1.94 -3.25 -2.38", "Ga 1.79 0.78 1.18", "Ga 1.89 1.08 -1.26", "Se 3.77 -0.03 2.39", "Se 3.78 -0.02 -2.41", "Ga -0.01 4.22 1.18", "Se 1.82 3.04 2.30", "Se 1.90 3.27 -2.40", "Ga -5.65 1.09 1.23", "Se -3.77 -0.02 2.33", "Se -3.85 0.00 -2.40", "Ga -1.84 -5.34 1.30", "Ga -3.79 -2.21 1.26", "Ga -3.94 -2.27 -1.18", "Se -1.77 -3.06 2.26", "Se -1.86 -3.29 -2.28"]}, "run_times": ["relaxation with r²SCAN+rVV10 in our DFT code (4 atoms): 10 s on 8 vCPUs (AMD EPYC).", "starting structures, relaxed by the learned potential PET-MAD-S 1.6 (63 atoms): 33 s on 4 vCPUs (AMD EPYC).", "r²SCAN+rVV10 relaxations in our DFT code, with searches for lower electronic states, 28 runs (63 to 64 atoms): 45 to 793 s each on 16 vCPUs (AMD EPYC, AMD EPYC 9755, Intel Xeon, Intel Xeon 6975P-C).", "a search for resting places and paths, by the learned potential PET-MAD-S 1.6 (64 atoms): 347 s on 8 vCPUs (Intel Xeon).", "r²SCAN+rVV10 climbing elastic band in our DFT code, with a search for lower electronic states at its top, 7 runs (64 atoms): 591 to 2,249 s each on 16 vCPUs (AMD EPYC, Intel Xeon).", "single points in our DFT code, with searches for lower electronic states, by r²SCAN+rVV10, rev-vdW-DF2, RPBE, 6 runs (1 to 64 atoms): 48 to 1,018 s each on 16 vCPUs (AMD EPYC, AMD EPYC 9755).", "HSE06+rVV10 single point in our DFT code, started from r²SCAN+rVV10's, with searches for lower electronic states, 3 runs (64 atoms): 686 to 1,502 s each on 16 vCPUs (AMD EPYC, Intel Xeon).", "single points in our DFT code, with searches for lower electronic states, by r²SCAN+rVV10 (63 atoms): 107 s on 16 vCPUs (Intel Xeon).", "HSE06+rVV10 single point in our DFT code, started from r²SCAN+rVV10's, with searches for lower electronic states, 2 runs (1 to 63 atoms): 12 to 31 s each on one H200.", "r²SCAN+rVV10 relaxation of the solid metal in our DFT code (1 atoms): 15 s on 8 vCPUs (AMD EPYC)."]}